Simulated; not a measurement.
{"formula": "C22H25NO5S", "space_group": "P1", "property": "effective masses", "method": {"name": "r²SCAN+rVV10 without spin–orbit coupling or phonons, as the bare bands' conductivity masses, averaged over each edge's carriers at 300 K", "program": "The DFT code and BoltzTraP2 26.3.1"}, "notes": ["A carrier's mass is the harmonic mean over directions.", "The distance to the next band is the least at one k-point, among the states within 0.1 eV of the edge.", "A density-of-states mass gives the effective density of states at 300 K, and can lie under the conductivity mass where a band isn't parabolic.", "Values are capped at 50 mₑ. A heavier mass is only rough, and the interpolation's noise can make it far too light.", "Coordinates of k are in the reciprocal axes of the conventional cell.", "The remaining notes are on the crystal's structure and ground state.", "In a crystal of molecules, the gap in r²SCAN+rVV10 was typically 35 to 45% narrower than by G₀W₀ in our tests."], "values": {"electron_mass_mₑ": 40, "electron_masses_by_direction_mₑ": {"at 20° from [110]": 18, "at 7° from [1−10]": "over 50", "at 3° from the normal to the ab plane": "over 50"}, "electron_density_of_states_mass_mₑ": 12, "effective_density_of_conduction_states_at_300_K_per_cm3": 1e+21, "conduction_bottom_at": "zone-boundary point k = (0.5, −0.5, 0)", "distance_to_the_next_conduction_band_eV": 0.43, "hole_mass_mₑ": 14, "hole_masses_by_direction_mₑ": {"at 17° from a": 6.1, "at 18° from b": 23, "at 5° from the normal to the ab plane": "over 50"}, "hole_density_of_states_mass_mₑ": 9.2, "effective_density_of_valence_states_at_300_K_per_cm3": 7e+20, "valence_top_at": "zone-boundary point k = (0.5, −0.5, 0)", "distance_to_the_next_valence_band_eV": 0.23}, "structure": {"cell": {"a": 5.476, "b": 8.818, "c": 10.635, "alpha": 78.99, "beta": 78.48, "gamma": 89.16}, "sites": [["C", "1a", 0, 0, 0], ["C", "1a", 0.0217, 0.439, 0.3928], ["C", "1a", 0.0326, 0.5376, 0.2731], ["C", "1a", 0.0343, 0.0469, 0.2133], ["C", "1a", 0.1679, 0.8354, 0.4744], ["C", "1a", 0.2127, 0.9101, -0.0012], ["C", "1a", 0.2141, 0.6436, 0.6735], ["C", "1a", 0.243, 0.9549, 0.2116], ["C", "1a", 0.245, 0.8147, 0.6073], ["C", "1a", 0.334, 0.8877, 0.1034], ["C", "1a", 0.2925, 0.3628, 0.8923], ["C", "1a", 0.4196, 0.5395, 0.6178], ["C", "1a", 0.4204, 0.5193, 0.8333], ["C", "1a", 0.5216, 0.0265, 0.6095], ["C", "1a", 0.5729, 0.5735, 0.9202], ["C", "1a", 0.6491, 0.3179, 0.3685], ["C", "1a", 0.6622, 0.4145, 0.2476], ["C", "1a", 0.823, 0.2282, 0.574], ["C", "1a", 0.8301, 0.3288, 0.4423], ["C", "1a", 0.8535, 0.5255, 0.1995], ["C", "1a", 0.8723, 0.0238, 0.8859], ["C", "1a", 0.9144, 0.0682, 0.1082], ["H", "1a", 0.0288, 0.6039, 0.6681], ["H", "1a", 0.1653, 0.4474, 0.4482], ["H", "1a", 0.1095, 0.8799, 0.6651], ["H", "1a", 0.1811, 0.6241, 0.2376], ["H", "1a", 0.1865, 0.3259, 0.8264], ["H", "1a", 0.1648, 0.37, 0.9839], ["H", "1a", 0.2819, 0.8566, 0.9152], ["H", "1a", 0.3424, 0.4278, 0.6117], ["H", "1a", 0.4994, 0.8182, 0.1021], ["H", "1a", 0.4289, 0.2749, 0.9131], ["H", "1a", 0.4527, 0.5847, 1.0128], ["H", "1a", 0.5299, 0.5908, 0.5219], ["H", "1a", 0.4976, 0.2334, 0.4047], ["H", "1a", 0.5203, 0.4031, 0.1918], ["H", "1a", 0.6445, 0.822, 0.5638], ["H", "1a", 0.6622, 0.6848, 0.8719], ["H", "1a", 0.6872, 0.2681, 0.65], ["H", "1a", 0.7145, 0.0999, 0.8992], ["H", "1a", 0.717, 0.4905, 0.9392], ["H", "1a", 0.7516, 0.1402, 0.1101], ["H", "1a", 0.8017, 0.9139, 0.8722], ["H", "1a", 0.8645, 0.6018, 0.1054], ["H", "1a", 1.0065, 0.2261, 0.5988], ["H", "1a", 1.0035, 0.072, 0.7961], ["H", "1a", 0.9649, 0.1007, 0.2966], ["O", "1a", 0.2359, 0.6314, 0.8061], ["O", "1a", 0.3551, 0.1123, 0.6435], ["O", "1a", 0.5789, 0.5195, 0.7097], ["O", "1a", 0.7652, 0.0684, 0.5751], ["O", "1a", 0.967, 0.7903, 0.4634], ["N", "1a", 0.4895, 0.8768, 0.601], ["S", "1a", 0.4023, 0.9293, 0.343]], "relaxed_in": "r²SCAN+rVV10", "starting_structure": "a measured one from the Crystallography Open Database"}, "ground_state": {"method": "r²SCAN+rVV10", "program": "dft", "energy_above_hull_meV_per_atom": 178, "magnetic_order": "none"}, "notes_on_the_results": {"notes": ["Electrons, whose edge lies at the zone-boundary point k = (0.5, −0.5, 0): 18.4 mₑ at 20° from [110], 62 at 7° from [1−10] and 200 at 3° from the normal to the ab plane, with a harmonic mean of 39.8. Their density-of-states mass, with all bands and valleys, is 11.8 mₑ. At the edge's own wavevector, the next band lies 0.46 eV higher. Among the states within 0.1 eV of the edge, that vertical distance falls to about 0.43 eV.", "Holes, whose edge lies at the zone-boundary point k = (0.5, −0.5, 0): 6.11 mₑ at 17° from a, 22.8 at 18° from b and 75 at 5° from the normal to the ab plane, with a harmonic mean of 13.6. Their density-of-states mass, with all bands and valleys, is 9.19 mₑ. At the edge's own wavevector, the next band lies 0.32 eV lower. Among the states within 0.1 eV of the edge, that vertical distance falls to about 0.23 eV.", "The remaining notes are on the crystal's structure and ground state.", "Its volume ends 6% smaller than in the measured structure from which it began. The calculation leaves out thermal and zero-point expansion."], "on_the_method": {"known_error": "We have no test on crystals of molecules or on bands as narrow as its electrons' and holes', whose masses depend strongly on the functional, and whose real carriers often hop as small polarons."}}, "run_times": {"this_property": ["r²SCAN+rVV10 single point with band energies, 5 runs (54 atoms, 24 k-points): from 10 s (bands at 1 k-point) to 68 s (bands at 320 k-points) on 16 vCPUs, summing to 3.4 min.", "BoltzTraP2, band interpolation and Boltzmann transport (54 atoms, 5 bands, 154 irreducible k-points): 2 s on 4 vCPUs (AMD EPYC).", "Together these used 55 vCPU-minutes."]}}